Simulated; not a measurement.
{"title": "The residual resistivity of Al3Sc (L12) with Zn on sites of Al, 5.8 for each 100 of all its sites, which is 8% of its Al sites", "composition, at.%": {"Sc": 25.0, "Al": 69.2, "Zn": 5.8}, "the perfect crystal": "Al3Sc (L12), Pm-3m (221)", "series": ["The residual resistivity of Al3Sc (L12) with Zn on sites of Al", "The residual resistivity of Al3Sc (L12) with defects, about 6 for each 100 of all the crystal's sites", "The residual resistivity of aluminides with Zn on sites of Al, about 6 for each 100 of all the crystal's sites"], "method": "The Kubo–Greenwood formula, summed by our own script on the levels and velocities of plane-wave PAW DFT in VASP 6.6.1, in r²SCAN, PBEsol and LDA, all on structures that PBEsol relaxed at 400 eV on 2×2×2 k-points. Each method has one self-consistent run on each cell, on 8 other inequivalent k-points, at 400 eV, with a Gaussian smearing of 0.1 eV and the PBE PAW datasets Al, Sc_sv and Zn. The runs have no spin, and no moments were tried. A periodic cell conducts perfectly by itself, so each one's conductivity, as a mean over directions, was summed with an added scattering rate η of 0.1 to 0.5 eV (a Lorentzian's half width), and fitted to 1/(ρ + aη) + cη. The result is the cells' mean ρ, and the extrapolation is our own. The atoms are at rest, so it leaves out phonons, as well as grain boundaries, surfaces, spin–orbit coupling and localisation beyond the cell.", "structures found by": "Three supercells of different shapes each had 52 Sc and 156 Al sites. In each, 12 random Al atoms were replaced by Zn. Each cell was shaken and relaxed on the learned potential PET-MAD, and PBEsol then relaxed its atoms and its cell. The disorder is frozen in, and wasn't annealed. We didn't calculate whether the crystal would hold so much, or would hold it in this form, so a real film may instead have other defects, clusters or a second phase.", "our tests": "We compared about 680 of our results with about 3 defects for each 100 sites, in PBEsol, with the dilute limit by another method and program, which they needn't match exactly. In hosts with ample carriers, about 530 defects with no spin gave a median of 0.99 times that limit, with four fifths between 0.78 and 1.22 times, and all between 0.3 and 2.5. Another 70 weak scatterers, whose limit is under 5 µΩ·cm, gave 0.8 to 2.3 times, and 34 that were run with spin 0.2 to 1.9. In semimetals and other hosts with few carriers, 46 gave 0.1 to 3.3 times. That leaves out the cases that we call unresolved and ten whose guests lay in another place, and no larger amount was compared. The functionals share these errors, so their spread is no bound on them.", "lab check": "This method narrowly passed its lab check on crystals. r²SCAN (or PBEsol, for three with moments) was off by a factor of 1.32 on average, where our limit for passing is 1.35, against the measured residual resistivities of 21 crystals with 2 to 26% of vacancies or solutes. It gave 0.6 to 1.3 times the measured value, but 3.5 times for one nitride whose perfect crystal is unstable. It put in the right order all ten pairs that differ only in amount, and whose measured values differ by over 20%. None had interstitials or exchanged atoms, and none was of NiAl, TiN, Ru, Mo, Rh or Ir.", "doubts": ["Some of these results are doubtful; see the notes after them."], "results": {"r²SCAN": {"the residual resistivity, in µΩ·cm": 6.3, "the same from each cell alone, µΩ·cm": [6.2, 6.1, 6.5], "the same from η of 0.2 to 0.6 eV, µΩ·cm": 7.4, "the same for the perfect crystal, which should give zero, µΩ·cm": 0.2, "states at the Fermi level, per eV and atom": 0.3, "the perfect crystal's states there": 0.29}, "PBEsol": {"the residual resistivity, in µΩ·cm": 6.2, "the same from each cell alone, µΩ·cm": [6.1, 6.0, 6.5], "the same from η of 0.2 to 0.6 eV, µΩ·cm": 7.5, "the same for the perfect crystal, which should give zero, µΩ·cm": 0.3, "states at the Fermi level, per eV and atom": 0.32, "the perfect crystal's states there": 0.31}, "LDA": {"the residual resistivity, in µΩ·cm": 6.1, "the same from each cell alone, µΩ·cm": [6.0, 5.9, 6.4], "the same from η of 0.2 to 0.6 eV, µΩ·cm": 7.5, "the same for the perfect crystal, which should give zero, µΩ·cm": 0.3, "states at the Fermi level, per eV and atom": 0.32, "the perfect crystal's states there": 0.31}}, "the methods' range, as % of their mean": 3, "the resistivity over the number of defects for each 100 of all the sites, µΩ·cm": {"r²SCAN": 1.1, "PBEsol": 1.1, "LDA": 1.1}, "each element's rough share of the states at the Fermi level within the atoms' spheres, in r²SCAN, %": {"Sc": 71, "Al": 24, "Zn": 5}, "the relaxed cells, in PBEsol": {"density, g/cm³": 3.33, "the perfect crystal's density, g/cm³": 3.09, "swelling over the perfect crystal with as many sites, % by volume (unsure by 0.5 points or more)": -0.7, "the largest principal strain of any cell against the perfect crystal, at equal volumes, % (unsure by up to 2 points)": 0.1, "rms move of the atoms from their sites, Å": 0.02, "shortest and typical distance from an atom of the first element to the nearest of the second, Å": {"Zn–Zn": [2.86, 3.26], "Zn–Sc": [2.87, 2.88], "Zn–Al": [2.81, 2.83], "Sc–Sc": [4.03, 4.05], "Sc–Al": [2.85, 2.87], "Al–Al": [2.83, 2.86]}}, "the first cell": {"vectors, Å": [[-0.002, 8.13, -12.194], [-0.001, 12.191, 8.127], [16.276, -0.002, 0.001]], "atoms, Å": [["Al", 16.27, 10.16, -10.16], ["Al", 2.03, 8.14, -10.17], ["Al", 2.04, 2.05, -0.01], ["Al", 0.01, 6.08, -2.03], ["Al", 2.03, 6.08, -4.05], ["Al", 16.27, 6.1, 2.03], ["Al", 2.03, 4.07, 2.03], ["Al", 2.03, 6.08, -0.02], ["Al", 16.27, 10.16, -6.1], ["Al", 2.03, 8.12, -6.1], ["Al", 2.04, 10.16, -8.13], ["Al", 0.0, 10.16, -2.03], ["Al", 2.03, 8.13, -2.03], ["Al", 2.04, 10.16, -4.07], ["Al", 16.27, 10.16, 2.05], ["Al", 2.04, 8.12, 2.03], ["Al", 2.03, 10.16, 0.0], ["Al", 16.23, 10.14, 6.08], ["Al", 2.02, 16.26, -6.09], ["Al", 2.03, 10.16, 4.07], ["Al", 16.24, 14.24, -6.07], ["Al", 2.03, 12.2, -6.09], ["Al", 2.03, 14.23, -8.13], ["Al", 16.27, 14.23, -2.04], ["Al", 2.05, 12.2, -2.03], ["Al", 2.04, 14.24, -4.02], ["Al", 16.27, 14.22, 2.03], ["Al", 2.04, 12.2, 2.03], ["Al", 2.05, 14.24, -0.04], ["Al", 0.02, 2.05, -2.03], ["Al", 2.04, 12.19, 6.1], ["Al", 2.04, 14.24, 4.08], ["Al", 0.01, 18.27, -2.03], ["Al", 2.03, 18.28, -4.06], ["Al", 0.0, 6.09, -6.1], ["Al", 2.03, 16.25, 2.03], ["Al", 2.03, 6.08, -8.14], ["Al", 4.08, 10.16, -10.15], ["Al", 6.1, 8.14, -10.15], ["Al", 6.12, 2.05, -0.05], ["Al", 4.07, 6.06, -2.03], ["Al", 6.1, 6.08, -4.05], ["Al", 4.08, 6.11, 2.03], ["Al", 6.1, 4.04, 2.04], ["Al", 6.1, 6.09, 0.01], ["Al", 4.08, 10.16, -6.12], ["Al", 6.1, 8.14, -6.11], ["Al", 4.07, 10.17, -2.03], ["Al", 6.1, 8.13, -2.02], ["Al", 6.1, 10.16, -4.06], ["Al", 4.08, 10.14, 2.03], ["Al", 6.1, 10.14, 0.02], ["Al", 4.07, 10.17, 6.09], ["Al", 6.1, 16.26, -6.11], ["Al", 6.1, 10.14, 4.05], ["Al", 4.07, 14.22, -6.09], ["Al", 6.1, 12.18, -6.12], ["Al", 6.1, 6.11, 4.05], ["Al", 6.09, 12.2, -2.03], ["Al", 6.08, 14.22, -4.05], ["Al", 4.07, 14.22, 2.03], ["Al", 6.1, 12.2, 2.04], ["Al", 6.09, 14.22, -0.01], ["Al", 4.06, 2.06, -2.03], ["Al", 6.12, 12.2, 6.09], ["Al", 6.13, 14.24, 4.11], ["Al", 4.05, 18.27, -2.04], ["Al", 6.08, 16.24, -2.04], ["Al", 6.1, 18.29, -4.06], ["Al", 4.07, 6.1, -6.09], ["Al", 6.11, 4.06, -6.09], ["Al", 6.1, 6.11, -8.13], ["Al", 8.12, 10.16, -10.16], ["Al", 10.17, 8.13, -10.16], ["Al", 10.16, 2.03, -0.01], ["Al", 8.12, 6.07, -2.03], ["Al", 10.15, 4.05, -2.03], ["Al", 10.19, 6.1, -4.08], ["Al", 8.12, 6.11, 2.03], ["Al", 10.17, 4.07, 2.03], ["Al", 10.17, 6.09, 0.0], ["Al", 8.12, 10.16, -6.11], ["Al", 10.19, 8.11, -6.1], ["Al", 10.17, 10.16, -8.13], ["Al", 8.13, 10.16, -2.03], ["Al", 10.17, 8.13, -2.04], ["Al", 10.16, 10.16, -4.07], ["Al", 8.12, 10.14, 2.03], ["Al", 10.18, 8.14, 2.03], ["Al", 10.19, 10.16, 0.01], ["Al", 8.14, 10.16, 6.09], ["Al", 10.18, 16.26, -6.09], ["Al", 10.2, 10.16, 4.05], ["Al", 8.13, 14.22, -6.1], ["Al", 10.17, 12.2, -6.1], ["Al", 10.18, 14.23, -8.12], ["Al", 8.14, 14.22, -2.03], ["Al", 10.17, 12.19, -2.03], ["Al", 10.18, 14.22, -4.06], ["Al", 8.14, 14.22, 2.04], ["Al", 10.18, 12.17, 2.03], ["Al", 10.17, 14.22, 0.0], ["Al", 10.16, 12.2, 6.1], ["Al", 10.15, 14.22, 4.08], ["Al", 8.13, 18.28, -2.03], ["Al", 10.17, 16.25, -2.03], ["Al", 10.17, 18.29, -4.07], ["Al", 8.13, 6.1, -6.1], ["Al", 10.19, 4.08, -6.1], ["Al", 10.19, 6.09, -8.11], ["Al", 12.21, 10.16, -10.17], ["Al", 14.24, 8.12, -10.16], ["Al", 14.24, 2.03, 0.0], ["Al", 12.2, 6.09, -2.04], ["Al", 14.25, 4.06, -2.03], ["Al", 14.22, 6.09, -4.08], ["Al", 12.21, 6.1, 2.03], ["Al", 14.24, 4.07, 2.04], ["Al", 14.24, 6.1, 0.0], ["Al", 12.21, 10.15, -6.1], ["Al", 14.23, 8.11, -6.1], ["Al", 14.24, 10.16, -8.13], ["Al", 12.21, 10.16, -2.02], ["Al", 14.24, 8.12, -2.03], ["Al", 14.25, 10.17, -4.06], ["Al", 14.22, 8.17, 2.06], ["Al", 14.23, 10.16, 0.0], ["Al", 12.25, 10.14, 6.07], ["Al", 12.25, 14.24, -6.08], ["Al", 14.24, 12.2, -6.08], ["Al", 14.24, 6.12, 4.08], ["Al", 12.22, 14.22, -2.06], ["Al", 14.25, 12.21, -2.05], ["Al", 12.2, 14.22, 2.03], ["Al", 14.22, 12.15, 2.05], ["Al", 14.24, 14.22, 0.01], ["Al", 12.21, 2.03, -2.03], ["Al", 14.25, 12.18, 6.08], ["Al", 14.24, 14.21, 4.06], ["Al", 12.21, 18.29, -2.03], ["Al", 14.25, 16.24, -2.06], ["Al", 14.24, 18.27, -4.07], ["Al", 14.22, 4.08, -6.1], ["Al", 14.23, 6.09, -8.12], ["Sc", 16.27, 12.18, 8.12], ["Sc", 16.26, 4.06, -4.08], ["Sc", 16.27, 4.06, 0.01], ["Sc", 0.0, 8.13, -8.13], ["Sc", 16.27, 8.12, -4.07], ["Sc", 16.27, 8.13, 0.01], ["Sc", 0.01, 8.12, 4.06], ["Sc", 16.27, 12.2, -8.13], ["Sc", 0.02, 12.19, -4.06], ["Sc", 0.0, 12.2, 0.0], ["Sc", 0.01, 12.2, 4.06], ["Sc", 0.01, 16.26, -4.07], ["Sc", 16.26, 16.25, 0.01], ["Sc", 4.07, 0.01, 0.0], ["Sc", 4.07, 4.06, -4.08], ["Sc", 4.07, 4.06, 0.02], ["Sc", 4.06, 8.12, -8.13], ["Sc", 4.07, 8.13, -4.06], ["Sc", 4.06, 8.12, -0.01], ["Sc", 4.05, 8.12, 4.08], ["Sc", 4.06, 12.21, -8.13], ["Sc", 4.07, 12.18, -4.08], ["Sc", 4.07, 12.18, 0.01], ["Sc", 4.07, 12.2, 4.06], ["Sc", 4.07, 16.26, -4.08], ["Sc", 4.08, 16.27, 0.02], ["Sc", 8.13, 8.12, -12.18], ["Sc", 8.15, 4.08, -4.08], ["Sc", 8.14, 4.07, 0.02], ["Sc", 8.15, 8.12, -8.13], ["Sc", 8.13, 8.12, -4.07], ["Sc", 8.15, 8.12, -0.01], ["Sc", 8.15, 8.13, 4.07], ["Sc", 8.14, 12.2, -8.14], ["Sc", 8.13, 12.19, -4.07], ["Sc", 8.13, 12.19, 0.0], ["Sc", 8.14, 12.17, 4.05], ["Sc", 8.13, 16.25, -4.07], ["Sc", 8.13, 16.26, 0.0], ["Sc", 12.21, 12.18, 8.12], ["Sc", 12.2, 4.05, -4.05], ["Sc", 12.2, 4.06, -0.01], ["Sc", 12.2, 8.14, -8.14], ["Sc", 12.21, 8.14, -4.05], ["Sc", 12.21, 8.12, -0.01], ["Sc", 12.19, 8.11, 4.06], ["Sc", 12.21, 12.2, -8.12], ["Sc", 12.2, 12.18, -4.07], ["Sc", 12.21, 12.2, -0.01], ["Sc", 12.19, 12.21, 4.07], ["Sc", 12.2, 16.27, -4.06], ["Sc", 12.21, 16.24, -0.02], ["Zn", 2.04, 4.07, -2.03], ["Zn", 2.04, 16.26, -2.03], ["Zn", 6.11, 4.06, -2.03], ["Zn", 6.1, 10.16, -8.13], ["Zn", 6.1, 8.13, 2.03], ["Zn", 4.07, 14.23, -2.03], ["Zn", 8.13, 2.04, -2.03], ["Zn", 12.21, 10.16, 2.04], ["Zn", 14.24, 16.26, -6.1], ["Zn", 14.23, 10.15, 4.06], ["Zn", 14.24, 14.23, -4.07], ["Zn", 12.21, 6.09, -6.1]]}, "notes_on_the_results": {"doubts": ["In PBEsol and LDA a higher range of η moves the value by over 20%."]}, "run_times": ["relaxations with the learned potential PET-MAD, and not DFT, 4 runs (208 atoms): 17 to 47 s each on 4 vCPUs (AMD EPYC, Intel Xeon).", "PBEsol relaxation, in VASP, 4 runs (208 atoms): 416 to 1,192 s each on 32 vCPUs (AMD EPYC, Intel Xeon).", "r²SCAN single point with optical matrix elements, in VASP, 6 runs (208 atoms): 1,644 to 4,976 s each on 32 vCPUs (AMD EPYC, Intel Xeon).", "PBEsol single point with optical matrix elements, in VASP, 6 runs (208 atoms): 1,026 to 3,373 s each on 32 vCPUs (AMD EPYC, Intel Xeon).", "LDA single point with optical matrix elements, in VASP, 6 runs (208 atoms): 1,323 to 2,589 s each on 32 vCPUs (AMD EPYC, Intel Xeon)."]}